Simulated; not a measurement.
{"formula": "V2Cr2Al", "space_group": "R-3m", "property": "plasma frequency and Fermi velocity", "method": {"name": "r²SCAN", "program": "The DFT code and BoltzTraP2 26.3.1", "known_error": "In our tests on 28 metals, its plasma frequencies missed the measured ones by 13% in the median and were mostly too high, most of all in the magnets Fe and FeSn, at 1.7 and 2.6 times the measured."}, "notes": ["BoltzTraP2 interpolated the bands from 1118 irreducible k-points. The sums over the Fermi surface are at 300 K, without spin–orbit coupling. The plasma frequency is Drude's, unscreened. All electrons are taken to have one mean free path λ, which isn't calculated. Correlations that make electrons heavier are left out.", "These are the figures of the magnetic order that is given, and can change much with that order.", "The remaining notes are on the crystal's structure and ground state.", "r²SCAN puts the magnetic metals Cr, Fe and Co too low in energy beside many of their compounds, so one that has been made can seem unstable, most of all where that element is among its competing phases.", "r²SCAN can give a metal moments that are too large, or that the real one lacks, and can choose the wrong order."], "structure": {"cell": {"a": 4.239, "c": 13}, "sites": [["V", "6c", 0, 0, 0.2092], ["Cr", "6c", 0, 0, 0.4076], ["Al", "3a", 0, 0, 0]], "relaxed_in": "r²SCAN", "starting_structure": "a calculated one from the Alexandria database"}, "values": {"plasma_frequency_eV": 2.46, "rms_fermi_velocity_1e5_m_per_s": 1.76, "resistivity_times_mean_free_path_1e-16_ohm_m2": 15.6, "lowest_plasma_frequency_eV": 1.97, "highest_plasma_frequency_eV": 2.67, "resistivity_times_mean_free_path_along_best_axis_1e-16_ohm_m2": 13.1, "resistivity_times_mean_free_path_along_worst_axis_1e-16_ohm_m2": 25.0}, "ground_state": {"method": "r²SCAN", "program": "dft", "energy_above_hull_meV_per_atom": 82, "magnetic_order": "antiferromagnetic"}, "notes_on_the_results": {"notes": ["The plasma frequency is 2.67 eV in the ab plane and 1.97 along c, with a root mean square of 2.46. On their own k-mesh, these sums have 1.00 states per eV and atom at the Fermi level.", "The resistivity times λ is 13.1 × 10⁻¹⁶ Ω m² in the ab plane and 25.0 along c, with a harmonic mean of 15.6."]}, "run_times": {"this_property": ["r²SCAN single point with band energies, 8 runs (10 atoms, 722 k-points, spin-polarised): from 11 s (bands at 66 k-points) to 32 s (bands at 559 k-points) on 16 vCPUs (AMD EPYC), summing to 3.2 min.", "BoltzTraP2, band interpolation and Boltzmann transport, 4 runs (10 atoms, 14 bands): from 7 s (169 irreducible k-points) to 14 s (1,118 irreducible k-points) on 4 vCPUs (Intel Xeon), summing to 38 s.", "Together these used 54 vCPU-minutes."]}}